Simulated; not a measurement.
{"property": "capture of carriers at a defect's level", "host": "hexagonal La₂O₃", "formula": "La2O3", "space_group": "P-3m1", "defect": "C on a site of La", "symbol": "C_La", "level": "(-2/-3)", "method": "Every value is calculated by DFT, and not measured, in our plane-wave PAW DFT code. Each is under its method's name: the screened hybrid HSE06; DD-r²SCAN, which is r²SCAN with a share of 1/ε∞ = 0.225 of unscreened exact exchange; the middle-range hybrid HISS; or plain r²SCAN, whose gap is too narrow. The cell has 120 sites, on r²SCAN's lattice, with one mean-value k-point and smooth cutoffs centred on 510 eV (HSE06 and HISS) and 540 eV (DD-r²SCAN and r²SCAN). Each charge's start came from a search of many sites, shapes and spins in r²SCAN and HSE06, on an earlier build. HSE06 relaxed those starts. To find two states that a downhill path joins, one charge's structure is then given the other charge and relaxed. Each method relaxed both states at those spins, and followed each along the line through the minima, with closed shells kept unpolarised. Lower electronic states were searched for at both minima's structures, and not at the other points. The points take a looser SCF tolerance than the default, which moved a test's energy by under 0.2 meV. Where the carrier leaves its orbital on the defect, the difference of the two curves is extended as a straight line. Levels have Kumagai and Oba's correction (Phys. Rev. B 89, 195205), and count from that method's own band edges. The ions beyond the cell are added, as a second vibration that a point charge displaces, to the relaxation energies, Huang–Rhys factors, light, barriers and cross-sections. Cross-sections follow Alkauskas, Yan and Van de Walle (Phys. Rev. B 90, 075202), on each method's anharmonic curves. All take HSE06's electron–phonon coupling with the bands within 26 meV of the edge, uncorrected for the cell's charge, and a point charge's Sommerfeld factor at HSE06's harmonic mean mass. That analysis is by our own code. There is no spin–orbit coupling, dispersion term, vibrational entropy or narrowing of the gap by vibrations.", "lab_check": {"result": "This kind missed most of the marks that were set before it was compared with measurements. Only its levels passed. The figures are HSE06's, mostly for Si, Ge and GaN, and no gate oxide or silicon nitride was checked.", "levels": "Passed in HSE06 and DD-r²SCAN, and missed in the other two. 55 of 57 were found, and missed by 0.13 eV on average (10% of the gap), and by up to 0.67. DD-r²SCAN's missed by 0.13, HISS's by 0.18 and r²SCAN's by 0.28. Differences within a host missed by 0.14 eV, which is 90% of their mean size, though those over 0.2 eV had the right sign in 93% of pairs. The only three in oxides (Ga₂O₃ and ZnO) were all about 0.4 eV too shallow (34 to 71% of their depth). HSE06's gaps of GaN and AlN are 8% too narrow, and the other hybrids' 5 to 16% too wide. Oxides' gaps may be further off.", "relaxation_energies": "Missed. 20 were too large by 0.17 eV on average (53% of the measured mean), as an offset and not a factor, and the other hybrids' were larger still. In GaN about 0.07 eV of that comes from how the measured ones are defined. Changes within a host were good to 28%, and those over 0.1 eV had the right sign in 96% of pairs. Ten phonon energies were 37% too low, largely as they leave out the ions beyond the cell.", "light": "Missed. All 16 energies were too low, by 0.45 eV on average (17%; DD-r²SCAN's missed by 12% and HISS's by 11%) and by up to 1.3 in ZnO, though changes over 0.2 eV within a host all had the right sign. Ten widths in GaN were within 11% on average, but their order was unreliable.", "cross_sections": "Missed badly. 30 of 44 got a value. The 16 that release under three times their relaxation energy were off by a median factor of 10, and by up to 10⁵. The other 14 were off by a median factor of about 6,000, and by up to 10¹⁰ or more, nearly all too low, as were all 7 at attractive centres.", "barriers": "Missed. The cross-sections' own had a value for only 11, which missed by 0.02 eV on average, or as much as their size. Of the 16 classical barriers on the curves, 8 were under 0.1 eV, and the rest were 0.12 to 2.3 eV. So a high barrier or a small cross-section here doesn't show that the real capture is slow."}, "known_error": "A random sample, of 69 levels of 25 defects, was repeated in HSE06 in a cell about twice as large, at one k-point. In gaps over 2 eV the levels moved by 0.3% of the gap on average, the relaxation energies by 1.5% of their mean and the barriers by 5% of theirs. In narrower gaps those were 1.3%, 7% and 27%, the last mostly in a few cases. Cross-sections typically moved under twofold, but at worst by over 10⁵ (in Ge). By the later, fuller set of those repeats, about one in nine distances between the minima, and one in seven Huang–Rhys factors, moved by 10% or more. Searching 26 crossings in all coordinates changed their barriers by about 20% of their mean, and lowered 5 by over 0.1 eV. In a small cell, VASP's HSE06 repeated 172 sums of the two relaxation energies to 0.3% of their mean in the wider gaps, and to 0.5% in the narrower. In one more it ended in another electronic state, and was 55% higher. A barrier that rests on an extended curve is rough. Searching 61 defects again, with three times the random moves, found a lower state at 7 of their 183 stable charges (4%).", "definitions": "Q is the mass-weighted distance along the straight line from the higher charge's minimum (x = 0) to the lower's (x = 1). A charge's relaxation energy is its energy at the other's structure above its own minimum. Its phonon energy is from the cell's curvature along Q about that minimum, and its Huang–Rhys factor counts the phonons in its relaxation. A barrier on the curves is the least classical energy at which the two states meet, with the carrier at its band's edge. Tunnelling or a crossing off the line can make a real activation energy far lower, and a repulsive centre's field adds to it. Marcus's is (released − λ)²/4λ, for the mean relaxation energy λ, where the two are within twofold. A capture is inverted if it releases more than the final charge's relaxation energy. Light's energies are vertical ones, between the level and that band's edge. They're given where they lie in the gap and both charges keep the carrier on the defect, and don't show that it glows. A width is at half height, for a Gaussian. It takes one vibration along the line for all those in the cell, and so is narrower than they would give wherever soft and stiff ones both take part. A cross-section is for direct capture by many phonons alone, into one final structure, and is the coefficient over √(3kT/m), with the density-of-states mass. It leaves out capture through excited or hydrogen-like states, other vibrations, Auger capture and light, so a real one can be far larger. The carrier is taken to be in its band, though many oxides trap holes by themselves. A host's atom between the sites, with an empty site beside it, has sometimes just swung aside by about 1 Å, with its bonds whole. A small v is a vacancy.", "notes_with_values_in_HSE06_unless_they_name_another_method": ["In this host HSE06 traps a hole with no defect, about 0.29 eV from its band's edge. So a defect binds one only by as much as its level is deeper than that.", "Some of these results are doubtful; see the notes after them."], "band_gap_eV": {"HSE06": 5.24, "DD-r²SCAN": 6.03, "HISS": 5.89, "r²SCAN": 4.23}, "level_above_valence_band_eV": {"HSE06": 4.91, "DD-r²SCAN": 5.4, "HISS": 5.58, "r²SCAN": 4.14}, "distance_between_the_minima_u½Å": {"HSE06": 3.35, "DD-r²SCAN": 4.79, "HISS": 3.34, "r²SCAN": 3.01}, "longest_move_of_an_atom_Å": {"HSE06": 0.27, "DD-r²SCAN": 0.71, "HISS": 0.34, "r²SCAN": 0.26}, "part_of_each_relaxation_energy_from_ions_beyond_the_cell_eV": 0.31, "states": [{"charge": -2, "net_spin_μB": 1, "structure_in_HSE06": "One C lies between the sites, with 2 O at 1.36 to 1.41 Å and 3 La at 2.53 to 2.94 Å. A 7-fold site of La is empty, 1.86 Å from the C. Of the host's other atoms, these have drawn together: O–La from 3.68 to 2.60 Å.", "relaxation_energy_eV": {"HSE06": 1.01, "DD-r²SCAN": 1.15, "HISS": 1.09, "r²SCAN": 0.89}, "phonon_energy_meV": {"HSE06": 23, "DD-r²SCAN": 20, "HISS": 24, "r²SCAN": 23}, "Huang_Rhys_factor": {"HSE06": 35.0, "DD-r²SCAN": 47.0, "HISS": 37.0, "r²SCAN": 30.0}}, {"charge": -3, "net_spin_μB": 2, "structure_in_HSE06": "One C lies between the sites, with 2 O at 1.34 to 1.42 Å and 3 La at 2.55 to 2.90 Å. A 7-fold site of La is empty, 1.82 Å from the C. Of the host's other atoms, these have drawn together: O–La from 3.68 to 2.59 Å.", "relaxation_is_a_rough_one_from_an_extended_curve_in": "HSE06, DD-r²SCAN, HISS and r²SCAN", "relaxation_energy_eV": {"HSE06": 0.88, "DD-r²SCAN": 0.95, "HISS": 0.95, "r²SCAN": 0.79}, "phonon_energy_meV": {"HSE06": 23, "DD-r²SCAN": 19, "HISS": 24, "r²SCAN": 22}, "Huang_Rhys_factor": {"HSE06": 30.0, "DD-r²SCAN": 39.0, "HISS": 31.0, "r²SCAN": 26.0}}], "electron_capture": {"reaction": "C_La(-2) + e⁻ → C_La(-3)", "centre": "repulsive", "energy_released_eV": {"HSE06": 0.32, "DD-r²SCAN": 0.63, "HISS": 0.31, "r²SCAN": 0.09}, "barrier_rests_on_an_extended_curve_in": "r²SCAN", "barrier_on_the_curves_eV": {"DD-r²SCAN": 0.04}, "Marcus's_barrier_eV": {"HSE06": 0.1, "DD-r²SCAN": 0.04, "HISS": 0.12, "r²SCAN": 0.17}, "absorbed_light_that_frees_the_carrier_eV": {"HSE06": 1.33, "DD-r²SCAN": 1.77, "HISS": 1.4, "r²SCAN": 0.98}, "direct_multiphonon_cross_section_at_300_K_cm²": {"HSE06": 2.7e-18, "HISS": 1.1e-18, "r²SCAN": 1.5e-19}, "its_range_among_the_hybrids_in_decades": 0.4, "in_HSE06": {"coupling_eV_per_u½Å": 0.038, "coupling_taken_at": "C_La(-3)", "Sommerfeld_factor_at_300_K": 0.0037, "coefficient_at_300_K_cm³_per_s": 3.1e-11, "cross_section_cm²": {"150 K": 7.9e-20, "450 K": 1.4e-17}, "its_activation_energy_near_300_K_eV": 0.12}}, "hole_capture": {"reaction": "C_La(-3) + h⁺ → C_La(-2)", "centre": "attractive", "energy_released_eV": {"HSE06": 4.91, "DD-r²SCAN": 5.4, "HISS": 5.58, "r²SCAN": 4.14}, "barrier_rests_on_an_extended_curve_in": "HSE06, HISS and r²SCAN", "barrier_on_the_curves_eV": {"HSE06": "over 2.5", "DD-r²SCAN": "over 2.5", "HISS": "over 2.5", "r²SCAN": "over 2.5"}, "Marcus's_barrier_eV": {"HSE06": "over 2.5", "DD-r²SCAN": "over 2.5", "HISS": "over 2.5", "r²SCAN": "over 2.5"}, "emitted_light_eV": {"HSE06": 3.91, "DD-r²SCAN": 4.26, "HISS": 4.49, "r²SCAN": 3.25}, "its_width_at_0_K_eV": {"HSE06": 0.44, "DD-r²SCAN": 0.42, "HISS": 0.46, "r²SCAN": 0.43}, "doubts_on_the_cross_section": "In HSE06 the capture releases over three times its relaxation energy, where one vibration gives far too little, and other routes usually take over. An attractive centre often captures much faster through its hydrogen-like states.", "direct_multiphonon_cross_section_at_300_K_cm²": {"HSE06": "under 1e-24", "HISS": "under 1e-24", "r²SCAN": "under 1e-24"}, "in_HSE06": {"coupling_eV_per_u½Å": 0.0048, "coupling_taken_at": "C_La(-3)", "Sommerfeld_factor_at_300_K": 25.0}}, "agreement_between_methods": {"the_level_lies": {"in the gap's upper half": "HSE06, DD-r²SCAN, HISS and r²SCAN"}, "the_lower_barrier_on_the_curves_is": {"the electron's": "HSE06, DD-r²SCAN, HISS and r²SCAN"}, "the_electron's_capture_is": {"not inverted": "HSE06, DD-r²SCAN, HISS and r²SCAN"}, "the_hole's_capture_is": {"inverted": "HSE06, DD-r²SCAN, HISS and r²SCAN"}, "range_of_λ_among_the_hybrids_as_percent_of_its_mean": 10}, "atoms_in_HSE06": {"orbital_that_takes_the_carrier": "By Löwdin's projections at x = 0.5 and one k-point, which can make like atoms differ, it has 21% on La3 (mostly d), 20% on La2 (mostly d), 10% on La5 (mostly d), 9% on La4 (mostly d), 6% on La7 (mostly d) and 5% on La6 (mostly d), and 13% on the half of the atoms that is furthest from the defect.", "bonds_and_near_distances_that_change_most_Å_from_-2_to_-3": ["O12–La3 2.909 → 3.156", "La3–O1 2.804 → 2.950", "O11–La4 3.044 → 3.187", "O12–La8 2.685 → 2.559", "O14–La7 2.800 → 2.921", "La6–O13 2.712 → 2.815"], "columns": "atom | place at x = 0, in Å from the defect's middle | move to x = 1, in Å | moments at x = 0 and 1, in μB | Bader charges likewise", "nearest_atoms": ["C1 | -0.85 -0.18 -0.34 | 0.01 0.05 0.05 | 0.41 0.41 | 0.56 0.55", "O1 | -0.91 -0.36 1.01 | 0.11 0.25 0.05 | 0.11 0.15 | -1.33 -1.34", "O2 | -1.07 1.13 -0.78 | -0.03 0.00 -0.10 | 0.11 0.10 | -1.31 -1.31", "La1 | -1.12 -1.05 -2.70 | 0.00 0.00 0.03 | 0.06 0.06 | 2.08 2.08", "O3 | 2.95 -1.04 1.11 | -0.01 0.00 -0.01 | 0.00 0.00 | -1.37 -1.37", "La2 | -3.28 0.24 0.32 | 0.01 -0.04 0.06 | 0.15 0.34 | 2.03 1.85", "O4 | 0.88 2.66 1.16 | 0.01 0.01 -0.02 | 0.00 0.00 | -1.36 -1.36", "La3 | -1.01 -3.06 0.27 | -0.04 0.10 0.06 | 0.01 0.22 | 2.13 1.89", "O5 | 3.04 1.51 -1.32 | 0.00 -0.01 0.01 | 0.00 0.00 | -1.45 -1.45", "O6 | 0.94 -2.60 -1.27 | 0.01 0.04 -0.03 | 0.01 0.01 | -1.43 -1.44", "O7 | -3.21 -2.22 -1.20 | -0.03 0.00 -0.09 | 0.01 0.02 | -1.47 -1.47", "O8 | 0.89 0.19 3.76 | -0.02 -0.02 0.00 | 0.00 0.00 | -1.41 -1.41", "O9 | 0.85 0.09 -3.31 | 0.00 -0.01 0.01 | 0.01 0.01 | -1.41 -1.41", "La4 | -1.18 -0.81 3.45 | -0.07 0.01 -0.05 | 0.02 0.14 | 2.14 2.07", "O10 | -3.18 0.19 2.72 | -0.06 0.11 0.06 | 0.01 0.03 | -1.40 -1.41", "La5 | -5.01 -3.24 0.32 | 0.06 0.03 0.03 | 0.01 0.10 | 2.12 2.08", "O11 | 0.79 -2.41 5.14 | 0.06 -0.02 0.04 | 0.00 0.00 | -1.45 -1.45", "O12 | -1.07 -5.58 -1.19 | 0.00 -0.11 -0.06 | 0.00 0.00 | -1.47 -1.47", "La6 | -5.10 -0.95 3.44 | 0.02 -0.03 -0.02 | 0.00 0.06 | 2.12 2.10", "La7 | -3.01 -4.29 3.39 | 0.03 0.05 -0.04 | 0.00 0.07 | 2.13 2.10", "La8 | -1.10 -7.82 -2.67 | 0.00 0.01 -0.02 | 0.00 0.00 | 2.13 2.12", "O13 | -5.09 1.33 4.90 | -0.04 0.04 0.05 | 0.00 0.00 | -1.47 -1.47", "O14 | -4.99 -5.47 4.98 | -0.04 -0.03 0.03 | 0.00 0.00 | -1.47 -1.48"]}, "curves_in_HSE06": {"columns": "x | Q in u½Å | the cell's energy in eV above its own minimum, of C_La(-2) | of C_La(-3). Brackets mark a point that the curve leaves out, as one charge's electrons are changing their state there or before it, and a dash one that wasn't obtained.", "points": ["-1.82 | -6.12 | 2.617 | –", "-1.36 | -4.57 | 1.414 | –", "-0.91 | -3.05 | 0.610 | –", "-0.45 | -1.50 | 0.144 | (0.671)", "0.00 | 0.00 | 0.000 | (0.505)", "0.25 | 0.84 | 0.044 | 0.341", "0.50 | 1.68 | 0.175 | 0.164", "0.75 | 2.51 | 0.393 | 0.043", "1.00 | 3.35 | 0.697 | 0.000", "1.46 | 4.88 | 1.471 | 0.154", "1.89 | 6.34 | (2.446) | 0.613", "2.33 | 7.82 | (3.626) | 1.410", "2.79 | 9.34 | – | 2.609"]}, "host_crystal": {"primitive_cell_Å": ["3.9352 0.0000 0.0000", "-1.9676 3.4080 0.0000", "0.0000 0.0000 6.1270"], "supercell_matrix": [[2, 4, 0], [2, -2, 0], [-1, -2, -2]], "nearest_image_Å": 13.6, "means_over_directions_in_r²SCAN": {"optical_permittivity": 4.45, "static_permittivity": 26.2, "mean_longitudinal_optical_phonon_meV": 64}, "masses_of_one_band_and_valley_in_HSE06": {"electron": {"density_of_states": 1.0, "harmonic_mean": 1.0}, "hole": {"density_of_states": 2.3, "harmonic_mean": 1.9}}}, "notes_on_the_results": {"notes_with_values_in_HSE06_unless_they_name_another_method": ["In C_La(-2), C has left its site.", "C_La(-2) is never the lowest charge (a negative U), by at least 0.44 eV: +1 and -3 are equal at 4.01 eV from the valence band's edge.", "The search for starts, in HSE06 or r²SCAN, met a state a little under its own lowest C_La(-2), at this charge or another, in which the host had rearranged further or another defect had formed. That state wasn't taken as a start.", "This C_La(-3) lies 1.35 eV above the lowest that was found at that charge, and so is metastable. The level between the two charges' lowest states is at 3.57 eV from the valence band's edge.", "In C_La(-3), C has left its site.", "The search for starts, in HSE06 or r²SCAN, met a state a little under its own lowest C_La(-3), at this charge or another, in which the host had rearranged further or another defect had formed. That state wasn't taken as a start.", "In DD-r²SCAN an atom ended over 0.25 Å from its start, so the values are for another structure than HSE06's.", "In DD-r²SCAN an atom moves by over 0.6 Å, so one straight vibration describes the change only roughly.", "With no defect, this host traps electrons in HSE06, and this level is little deeper than that, if at all. "]}, "run_times": ["HSE06 relaxation and search for lower electronic states in our DFT code, 4 runs (120 atoms): 24 to 53 s each on one H100.", "HSE06 in our DFT code: both charges' relaxations, the points of both curves, and the searches for lower electronic states (120 atoms): 207 s on one H100.", "HSE06 relaxation of the perfect supercell, and band edges in the primitive cell, in our DFT code (120 atoms): 19 s on one H200.", "HSE06 electron–phonon couplings with the band edges in our DFT code (120 atoms): 144 s on one H100.", "DD-r²SCAN in our DFT code: both charges' relaxations, the points of both curves, and the searches for lower electronic states (120 atoms): 330 s on one H100.", "DD-r²SCAN relaxation of the perfect supercell, and band edges in the primitive cell, in our DFT code (120 atoms): 19 s on one H200.", "HISS in our DFT code: both charges' relaxations, the points of both curves, and the searches for lower electronic states (120 atoms): 286 s on one H100.", "HISS relaxation of the perfect supercell, and band edges in the primitive cell, in our DFT code (120 atoms): 31 s on one H200.", "r²SCAN in our DFT code: both charges' relaxations, the points of both curves, and the searches for lower electronic states (120 atoms): 1,444 s on 32 vCPUs (AMD EPYC 9755).", "r²SCAN relaxation of the perfect supercell, and band edges in the primitive cell, in our DFT code (120 atoms): 18 s on 32 vCPUs (AMD EPYC)."]}